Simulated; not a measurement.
{"formula": "Y2Rh5InGa2", "space_group": "P4/mbm", "property": "relaxed structure and formation energy", "method": {"name": "r²SCAN", "program": "dft", "known_error": "On alloys and other crystals with few anions or none in our tests, it missed measured formation enthalpies by 0.05 eV per atom and volumes by 1.5% on average. Its competing phases and elements may have used any of our builds. Put on one zero, their energies agreed within 0.13 meV per atom in nine of ten, but about one magnetic run in fifty ended in another state."}, "notes": ["A learned potential took the relaxation's first steps, and DFT finished it. No distortion of lower symmetry was looked for, except any that an order of spins or orbitals brings, so the crystal may be unstable against one.", "The hull is built from a list of measured and predicted phases of these elements, in the same method. Most of those were relaxed by a learned potential and then loosely by DFT, which in a few left the potential's cell as it was.", "In our tests the cohesive energies of 22 transition metals missed by 0.4 eV per atom on average, and a compound carries its elements' errors in proportion.", "The states at the Fermi level are averaged over about 0.1 eV.", "A label such as Rh1 counts that element's sites, in the structure's order.", "The formation energy is relative to hcp Y (ferromagnetic in r²SCAN, unlike the real metal; the moments lower that metal by about 40 meV per Y atom), fcc Rh, tetragonal In and α-Ga.", "Our list of phases has no other structure of this formula, so none was compared."], "values": {"formation_energy_eV_per_atom": -0.842, "energy_above_hull_meV_per_atom": 0, "cohesive_energy_eV_per_atom": 5.19, "band_gap_eV": 0.0, "states_at_fermi_level_per_eV_per_atom": 0.43, "unenhanced_sommerfeld_coefficient_mJ_per_K2_per_mol_of_atoms": 1.02, "density_g_per_cm3": 9.22, "volume_Å3_per_atom": 17.05, "magnetic_order": "none", "dimensions_of_bonding": 3, "is_polar": false, "nearest_neighbours_Å": {"Rh–Ga": 2.47, "Rh–In": 2.79, "Y–Ga": 2.8}, "neighbours": {"Y": "3 Ga (1 at 2.80 and 2 at 2.96 Å), 10 Rh (2 at 3.00, 4 at 3.10 and 4 at 3.19 Å) and 2 Y at 3.55 Å", "Rh1": "4 Ga at 2.47 Å, 4 Rh at 2.93 Å and 4 Y at 3.00 Å", "Rh2": "2 Ga at 2.48 Å (92° apart), 2 In at 2.79 Å, 4 Rh (1 at 2.93, 2 at 3.05 and 1 at 3.08 Å) and 4 Y (2 at 3.10 and 2 at 3.19 Å)", "In": "8 Rh at 2.79 Å [cube]", "Ga": "6 Rh (2 at 2.47 and 4 at 2.48 Å) and 3 Y (1 at 2.80 and 2 at 2.96 Å)"}, "shortest_distances_of_other_pairs_Å": {"Ga–Ga": 3.42, "In–In": 3.55, "Y–In": 3.62, "In–Ga": 3.88}, "lowest_mixture_of_other_formulas": [{"formula": "Y2Rh5Ga3", "space_group": "R-3m", "share_of_atoms": 0.667, "formation_energy_eV_per_atom": -0.872, "structure_is_by_analogy": true}, {"formula": "YRh2In", "space_group": "Fm-3m", "share_of_atoms": 0.2, "formation_energy_eV_per_atom": -0.81, "structure_is_from": "the Materials Project"}, {"formula": "YRh4In3", "space_group": "P4/mmm", "share_of_atoms": 0.133, "formation_energy_eV_per_atom": -0.684, "structure_is_by_analogy": true}], "energy_above_that_mixture_meV_per_atom": -7}, "structure": {"cell": {"a": 9.798, "c": 3.553}, "sites": [["Y", "4g", 0.1744, 0.6744, 0], ["Rh", "2c", 0, 0.5, 0.5], ["Rh", "8j", 0.0689, 0.2089, 0.5], ["In", "2a", 0, 0, 0], ["Ga", "4g", 0.3765, 0.8765, 0]], "relaxed_in": "r²SCAN", "before_relaxation": {"source": "a calculated one from the Alexandria database", "space_group": "P4/mbm", "cell": {"a": 9.877, "c": 3.586}, "sites": [["Y", "4g", 0.1745, 0.6745, 0], ["Rh", "2c", 0, 0.5, 0.5], ["Rh", "8j", 0.0682, 0.2086, 0.5], ["In", "2a", 0, 0, 0], ["Ga", "4g", 0.3764, 0.8764, 0]]}}, "notes_on_the_results": {"notes": ["The relaxed crystal is itself among the listed phases, one from Alexandria.", "No lower state came from starting with parallel spins."]}, "run_times": {"relaxation_and_ground_state": ["The learned potential PET-MAD, first guess at the structure, which DFT may not use (20 atoms): 10 s on 4 vCPUs (Intel Xeon).", "r²SCAN single point, 4 runs (20 atoms): from 10 s (90 k-points, light settings) to 28 s (32 k-points, spin-polarised) on 4 vCPUs, summing to 76 s.", "r²SCAN single point (20 atoms, 252 k-points): 13 s on 16 vCPUs (AMD EPYC).", "r²SCAN relaxation (20 atoms, 108 k-points, 4 steps): 14 s on 16 vCPUs (Intel Xeon).", "r²SCAN single point with band energies (20 atoms, 126 k-points, bands at 96 k-points): 19 s on 16 vCPUs (Intel Xeon).", "Together these used 18 vCPU-minutes."]}}